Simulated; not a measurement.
{"formula": "LiCr2AsO6", "space_group": "R3", "property": "band gap", "method": {"name": "HSE06, without phonons or spin–orbit coupling", "program": "dft", "known_error": "In our tests on 44 magnetic insulators of 3d metals, HSE06 missed the measured gap, mostly an edge of absorption, by 0.7 eV on average, and was usually too wide."}, "notes": ["The least direct gap is taken within one spin.", "HSE06's band edges were sought on its k-mesh, at points where the ground state's bands lie at or near their edges, and where its own levels pointed to a narrower gap. So a place that symmetry doesn't fix is usually taken from those bands, and is only rough.", "Excitations within a partly filled d shell can absorb light far below this gap.", "Coordinates of k are in the reciprocal axes of the conventional cell.", "The remaining notes are on the crystal's structure and ground state.", "r²SCAN+U can choose the wrong magnetic order, or give one to a crystal that really has none."], "structure": {"cell": {"a": 4.936, "c": 13.543}, "sites": [["Li", "3a", 0, 0, 0], ["Cr", "3a", 0, 0, 0.2145], ["Cr", "3a", 0, 0, 0.7202], ["As", "3a", 0, 0, 0.5247], ["O", "9b", 0.0233, 0.3371, 0.1258], ["O", "9b", 0.0502, 0.6772, 0.282]], "relaxed_in": "r²SCAN+U (U = 1 eV on Cr)", "starting_structure": "a calculated one from the Alexandria database"}, "values": {"band_gap_eV": 4.23, "gap_type": "indirect", "valence_top_at": "near k = (0.51, −0.08, 0.1)", "conduction_bottom_at": "zone-boundary point k = (0, 0.5, 1)", "least_direct_gap_eV": 4.29, "least_direct_gap_at": "zone-boundary point k = (0, 0.5, 1)", "sizes_of_the_largest_moments_within_atomic_spheres_μB": {"Cr": 2.51}}, "ground_state": {"method": "r²SCAN+U", "program": "dft", "energy_above_hull_meV_per_atom": 29, "band_gap_eV": 2.73, "magnetic_order": "ferromagnetic"}, "notes_on_the_results": {"notes": ["Both edges belong to the majority spin."]}, "run_times": {"this_property": ["HSE06 single point with band energies (10 atoms, 81 k-points, bands at 7 k-points, spin-polarised): 34 s on 16 vCPUs (Intel Xeon)."]}}